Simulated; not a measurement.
{"formula": "Ni2MnSe3", "space_group": "P2_1/m", "property": "relaxed structure and formation energy", "method": {"name": "r²SCAN+rVV10", "program": "dft", "known_error": "On layered crystals in our tests, it missed measured formation enthalpies by 0.08 eV per atom and volumes by 1.9% on average. Its competing phases and elements may have used any of our builds. Put on one zero, their energies agreed within 0.13 meV per atom in nine of ten, but about one magnetic run in fifty ended in another state."}, "notes": ["A learned potential took the relaxation's first steps, and DFT finished it. No distortion of lower symmetry was looked for, except any that an order of spins or orbitals brings, so the crystal may be unstable against one.", "The hull is built from a list of measured and predicted phases of these elements, in the same method. Most of those were relaxed by a learned potential and then loosely by DFT, which in a few left the potential's cell as it was.", "In our tests the cohesive energies of 22 transition metals missed by 0.4 eV per atom on average, and a compound carries its elements' errors in proportion.", "The states at the Fermi level are averaged over about 0.1 eV.", "A label such as Ni1 counts that element's sites, in the structure's order.", "Our list of phases has no other structure of this formula, so none was compared.", "Without a U, r²SCAN+rVV10 can turn an insulating sulfide or selenide with moments into a metal, as r²SCAN did GaV₄S₈ in our tests, though most such metals had no gap in HSE06 either.", "r²SCAN+rVV10 can give a metal moments that are too large, or that the real one lacks, and can choose the wrong order."], "structure": {"cell": {"a": 6.741, "b": 3.603, "c": 9.504, "beta": 101.11}, "sites": [["Ni", "2e", 0.0547, 0.25, 0.4223], ["Ni", "2e", 0.5964, 0.25, 0.0855], ["Mn", "2e", 0.2207, 0.25, 0.7012], ["Se", "2e", 0.5717, 0.25, 0.8338], ["Se", "2e", 0.7273, 0.25, 0.4986], ["Se", "2e", 0.9457, 0.25, 0.1735]], "relaxed_in": "r²SCAN+rVV10", "before_relaxation": {"source": "a calculated one from the Open Quantum Materials Database", "space_group": "P2_1/m", "cell": {"a": 7.01, "b": 3.519, "c": 9.602, "beta": 104.21}, "sites": [["Ni", "2e", 0.0549, 0.25, 0.4243], ["Ni", "2e", 0.5962, 0.25, 0.0857], ["Mn", "2e", 0.221, 0.25, 0.7044], ["Se", "2e", 0.5645, 0.25, 0.8302], ["Se", "2e", 0.7258, 0.25, 0.4818], ["Se", "2e", 0.9391, 0.25, 0.1761]]}}, "values": {"formation_energy_eV_per_atom": -0.44, "energy_above_hull_meV_per_atom": 110, "cohesive_energy_eV_per_atom": 4.0, "band_gap_eV": 0.0, "states_at_fermi_level_per_eV_per_atom": 0.53, "unenhanced_sommerfeld_coefficient_mJ_per_K2_per_mol_of_atoms": 1.25, "density_g_per_cm3": 6.0, "volume_Å3_per_atom": 18.87, "magnetic_order": "antiferromagnetic", "kind_of_order_is_decided_in_this_method": true, "net_moment_μB_per_formula_unit": 0.0, "dimensions_of_bonding": 2, "is_polar": false, "nearest_neighbours_Å": {"Ni–Se": 2.34, "Mn–Se": 2.46}, "neighbours": {"Ni1": "4 Se (1 at 2.34, 2 at 2.35 and 1 at 2.45 Å), 2 Ni at 2.53 Å and 3 Mn (1 at 2.67 and 2 at 2.69 Å) [NiSe₄ tetrahedron, angles 100 to 117°]", "Ni2": "4 Se (3 at 2.34 and 1 at 2.37 Å), 2 Ni at 2.60 Å and 2 Mn at 2.81 Å [NiSe₄ tetrahedron, angles 101 to 114°]", "Mn": "5 Se (1 at 2.46, 2 at 2.54 and 2 at 2.69 Å) and 5 Ni (1 at 2.67, 2 at 2.69 and 2 at 2.81 Å)", "Se1": "3 Ni (2 at 2.34 and 1 at 2.37 Å) and 1 Mn at 2.46 Å", "Se2": "3 Ni (2 at 2.35 and 1 at 2.45 Å) and 2 Mn at 2.69 Å", "Se3": "2 Ni at 2.34 Å and 2 Mn at 2.54 Å"}, "shortest_distances_of_other_pairs_Å": {"Mn–Mn": 3.6}, "lowest_mixture_of_other_formulas": [{"formula": "NiSe", "space_group": "P6_3/mmc", "share_of_atoms": 0.667, "formation_energy_eV_per_atom": -0.36, "structure_is_from": "the Materials Project"}, {"formula": "MnSe", "space_group": "P6_3/mmc", "share_of_atoms": 0.333, "formation_energy_eV_per_atom": -0.93, "structure_is_from": "the Materials Project"}], "energy_above_that_mixture_meV_per_atom": 110}, "notes_on_the_results": {"notes": ["Through its 4 Se, Ni1 shares edges with 2 Ni and 3 Mn, and corners with 3 Ni (Ni–Se–Ni 100 to 117°) and 2 Mn. Through its 4 Se, Ni2 shares edges with 2 Ni and 2 Mn, and corners with 3 Ni (Ni–Se–Ni 101 to 117°) and 1 Mn. Through its 5 Se, Mn shares edges with 5 Ni and 2 Mn, and corners with 3 Ni.", "The strongest bonds, judged by their lengths, form layers, and the shortest contact between those is Se–Se at 3.54 Å.", "The formation energy is relative to ferromagnetic fcc Ni, antiferromagnetic δ-Mn (lower in r²SCAN+rVV10 than its usual form) and trigonal Se."]}, "run_times": {"relaxation_and_ground_state": ["The learned potential PET-OMat, first guess at the structure, which DFT may not use (12 atoms): 11 s on 4 vCPUs (AMD EPYC).", "r²SCAN+rVV10 single point, 12 runs (spin-polarised): from 78 s to 8.8 min (both of those: 12 atoms, 192 k-points, light settings) on 4 vCPUs, summing to 46 min.", "r²SCAN+rVV10 single point, 6 runs (spin-polarised, light settings): from 2.2 min (24 atoms, 96 k-points) to 9.2 min (24 atoms, 108 k-points) on 16 vCPUs, summing to 27 min.", "r²SCAN+rVV10 single point, 2 runs (24 atoms, 108 k-points, spin-polarised, light settings): 11 to 88 s each on one H100 GPU.", "r²SCAN+rVV10 relaxation (12 atoms, 168 k-points, spin-polarised, 8 steps): 84 s on 4 vCPUs (AMD EPYC 9R45).", "r²SCAN+rVV10 relaxation, 3 runs (spin-polarised): from 27 s (12 atoms, 392 k-points, 3 steps) to 54 s (24 atoms, 200 k-points, 3 steps) on 16 vCPUs (AMD EPYC), summing to 1.9 min.", "r²SCAN+rVV10 relaxation (24 atoms, 84 k-points, spin-polarised, 7 steps): 7 s on one H100 GPU.", "r²SCAN+rVV10 single point, 9 runs (spin-polarised, light settings): from 33 s (12 atoms, 216 k-points) to 2.1 min (12 atoms, 192 k-points) on 4 vCPUs, summing to 9.3 min.", "r²SCAN+rVV10 single point, 11 runs (24 atoms, spin-polarised, light settings): from 21 s to 2.3 min (both of those: 96 k-points) on 16 vCPUs, summing to 8.6 min.", "r²SCAN+rVV10 single point, with its SCF unconverged, 5 runs (spin-polarised, light settings): from 5.1 min (12 atoms, 192 k-points) to 17 min (24 atoms, 108 k-points) on 4 vCPUs, summing to 58 min.", "r²SCAN+rVV10 single point with band energies (24 atoms, 200 k-points, bands at 161 k-points, spin-polarised): 88 s on 16 vCPUs (AMD EPYC).", "Together these used 18 vCPU-hours and 1.8 min of an H100."]}}